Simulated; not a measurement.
{"formula": "Ti5Ge", "space_group": "P-62m", "property": "magnetic moments under pressure", "method": {"name": "r²SCAN, from cells of slightly less and more volume with the shape and atoms relaxed, at 0 K", "program": "dft", "known_error": "In our tests of r²SCAN on three strongly magnetic metals, the net moment's fall with pressure was within 12% of the measured one in two of them, but three times too small in YFe₂, and in 29 crystals whose d ln m/d ln V was 1 or more, another meta-GGA found no magnetic order in half, and typically differed by a factor of two in the rest."}, "caution": "The crystal's structure or ground state is in some doubt; see the notes after the results.", "structure": {"cell": {"a": 4.995, "c": 4.59}, "sites": [["Ti", "2c", "1/3", "2/3", 0], ["Ti", "3g", 0.3116, 0, 0.5], ["Ge", "1a", 0, 0, 0]], "relaxed_in": "r²SCAN", "starting_structure": "a calculated one from the Open Quantum Materials Database"}, "values": {"log_moment_slope_with_log_volume": 9.44, "hydrostatic_bulk_modulus_GPa": 122}, "ground_state": {"method": "r²SCAN", "program": "dft", "energy_above_hull_meV_per_atom": 105, "magnetic_order": "antiferromagnetic", "kind_of_order_is_decided_in_this_method": false}, "notes_on_the_results": {"notes": ["With 2% less and more volume (steps of 0.02 in ln V), and the shape and atoms relaxed, in the same magnetic order, the pressure changes by +2.52 and −2.35 GPa, which is a bulk modulus of 122 GPa. Each 1% of volume changes a by 0.34% and c by 0.33%.", "The integral of the spin density's size, which is 0.26 μB per atom, changes by −20.56% when squeezed and by +17.19% when stretched, so d ln m/d ln V is 9.44.", "The remaining notes are on the crystal's structure and ground state.", "The magnetic order is undecided, since the lowest states are too close to rank with confidence. DFT often gives a metal weak moments that the real one lacks, so this one's may not be real.", "In its magnetic order, a distortion strains the crystal by up to 0.7% and shifts atoms by up to 0.03 Å, which is averaged out in the structure that is given."]}, "run_times": {"this_property": ["r²SCAN relaxation in a fixed cell, 8 runs (12 atoms, 450 k-points, spin-polarised): from 70 s (2 steps) to 2.6 min (4 steps) on 16 vCPUs (AMD EPYC), summing to 14 min."]}}